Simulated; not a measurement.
{"material": "amorphous Ta₄₄W₃₃Nb₂₃ oxide", "family": "optical oxide films and glasses", "design": {"base": "Ta", "second": "Nb", "second_percent": 23, "third": "W", "third_percent": 33, "fourth": null, "fourth_percent": 0}, "nominal_atomic_percent": {"Nb": 6.28, "O": 72.71, "Ta": 12.01, "W": 9.0}, "method": "One cell of this glass, which learned potentials quenched from the melt and DFT then relaxed. One cell's values scatter about the glass's. Springs kept the hot anions from pairing. So fast a quench leaves more disorder than a real glass has, and the composition may really crystallise or unmix. VASP then calculated the cells in r²SCAN+rVV10 at one k-point, without spin. A cell counts as relaxed if no force is over 0.15 eV/Å. A learned potential proposes how the ions follow a strain or a field, and directions in which it slides are pinned. That can leave one cell's modulus a fifth too high. The moduli are Voigt's averages, an upper bound. Neighbours are counted within 1.32 times the cation's usual distance to its three nearest anions, and their means are over the cations. The mean bond length averages each kind of bond's median. The formation energy is from the elements' crystals and molecules, whose runs had their own cutoff and k-meshes, with no correction. The electrons' responses are plain r²SCAN's. The spectrum is of independent electrons on a finer mesh, with the empty bands raised by HSE06's shift. Tauc's line is fitted where α is 30,000 to 200,000 per cm, and no gap is given where it ends well below the cells' lowest transitions. The index is at 633 nm, from ε∞ in a finite field, with that spectrum's dispersion.", "check_against_measurements": {"summary": "Against measurements on dense films and bulk glasses of oxides and oxynitrides, this method's mean error, and its root-mean-square error in a change, were: density 1% low and 5% (45 cases); Young's modulus 18% low and 21% (29 cases); index 1% high and 3% (34 cases); dielectric constant κ 3% low and 37% (76 cases); Tauc gap 13% low and 23% (31 cases, and 1 with no value). Over amorphous materials of all sorts, they were 1% high and 2% for 50 bond lengths, and 1% high and 13% for 53 coordination numbers. No formation energy or thermal conductivity was compared.", "properties": {"density": {"bar": "met", "least_change_taken_as_resolved": "12%"}, "Young's modulus": {"bar": "missed, with an error in a change of 21% (23% among films), against a bar of 11% and 64% for predicting no change", "least_change_taken_as_resolved": "26%"}, "refractive index": {"bar": "missed, with an error in a change of 4.1% among films, against a bar of 3.5% and 19% for predicting no change", "least_change_taken_as_resolved": "7%"}, "dielectric constant κ": {"bar": "missed, with an error in a change of 37% (45% among films), against a bar of 15% and 90% for predicting no change", "least_change_taken_as_resolved": "57%"}, "Tauc gap": {"bar": "missed, with an error in a change of 23%, against a bar of 9% and 39% for predicting no change", "least_change_taken_as_resolved": "26%"}, "mean bond length": {"bar": "missed, with an error in a change of 2.7% among films, against a bar of 2% and 22% for predicting no change", "least_change_taken_as_resolved": "4%"}, "mean coordination number": {"bar": "missed, with an error in a change of 13% (15% among films), against a bar of 10% and 69% for predicting no change", "least_change_taken_as_resolved": "17%"}}}, "atoms_in_the_cell": {"Nb": 6, "O": 72, "Ta": 12, "W": 9}, "density_g_per_cm3": 5.681, "youngs_modulus_gpa": 60.841, "mean_coordination": 5.37, "mean_bond_length_angstrom": 1.913, "formation_energy_ev_per_atom": -2.681, "static_dielectric_constant": 15.032, "refractive_index": 1.975, "tauc_gap_ev": 4.299, "bulk_modulus_gpa": 37.859, "shear_modulus_gpa": 24.689, "electronic_dielectric_constant": 3.718, "hse06_gap_between_levels_at_gamma_ev": 4.072, "failures": [], "structure_from_the_learned_potential": {"cubic_cell_side_angstrom": 12.007, "positions_angstrom": {"Nb": [[10.54, 9.148, 0.146], [9.168, 6.81, 3.619], [9.893, 2.286, 8.105], [2.491, 8.661, 2.326], [7.599, 10.034, 4.385], [0.881, 11.433, 10.583]], "O": [[0.046, 10.291, 5.653], [5.155, 8.936, 10.723], [10.605, 4.283, 8.28], [7.325, 7.495, 10.391], [4.016, 6.197, 10.887], [10.978, 4.744, 0.232], [11.648, 0.007, 3.725], [1.809, 7.346, 10.235], [11.214, 1.237, 7.297], [0.444, 4.819, 9.919], [11.16, 0.057, 10.067], [10.167, 10.77, 7.887], [8.297, 5.683, 7.664], [10.29, 6.573, 2.225], [7.799, 5.8, 2.683], [0.326, 5.03, 2.826], [6.152, 10.452, 0.624], [6.365, 11.027, 3.327], [3.144, 3.766, 10.878], [6.26, 7.833, 1.177], [5.054, 2.837, 0.053], [9.029, 5.373, 10.149], [1.342, 0.299, 6.175], [1.523, 5.623, 0.244], [6.747, 5.268, 0.36], [2.96, 5.55, 8.464], [10.306, 2.658, 10.093], [9.328, 1.263, 2.233], [4.279, 1.327, 9.881], [0.06, 1.625, 1.427], [3.703, 7.378, 6.009], [10.69, 9.787, 2.029], [7.031, 9.963, 5.99], [1.821, 1.012, 11.068], [11.199, 2.891, 3.798], [7.892, 8.253, 3.762], [4.568, 5.398, 1.38], [8.916, 0.133, 11.471], [10.257, 9.677, 10.391], [1.994, 5.433, 4.854], [0.868, 7.707, 1.999], [8.667, 8.988, 0.36], [3.703, 8.096, 8.652], [2.47, 10.179, 10.518], [11.584, 4.5, 5.822], [5.876, 6.593, 8.147], [2.366, 0.609, 3.62], [3.962, 3.92, 3.804], [3.225, 7.469, 3.426], [10.713, 6.738, 7.144], [9.069, 3.139, 6.756], [9.344, 5.577, 5.023], [5.487, 6.239, 3.648], [2.776, 2.637, 1.6], [1.719, 2.831, 4.397], [0.182, 10.441, 11.972], [4.726, 1.248, 2.982], [11.234, 7.462, 11.923], [3.207, 10.514, 5.26], [3.097, 8.343, 0.571], [6.171, 4.665, 9.999], [3.763, 10.302, 2.318], [1.163, 9.901, 3.46], [7.721, 10.31, 10.072], [9.419, 10.689, 4.392], [4.092, 0.42, 0.464], [10.543, 8.152, 4.326], [6.675, 0.901, 1.219], [4.58, 5.146, 6.26], [0.939, 10.949, 8.604], [8.248, 2.867, 11.992], [8.768, 0.901, 8.737]], "Ta": [[6.929, 9.191, 11.383], [11.85, 11.42, 7.225], [9.392, 11.252, 9.605], [3.291, 8.536, 10.654], [10.643, 4.423, 10.424], [7.354, 5.96, 9.384], [5.006, 4.683, 11.598], [3.959, 5.848, 4.685], [0.001, 6.147, 1.197], [11.06, 9.846, 3.854], [5.159, 11.459, 1.866], [2.146, 5.491, 10.39]], "W": [[9.887, 5.289, 6.841], [4.139, 6.668, 7.649], [1.806, 11.294, 4.725], [6.201, 6.224, 1.856], [11.084, 1.437, 2.803], [0.662, 4.292, 4.437], [3.307, 2.325, 3.204], [3.6, 1.792, 11.352], [8.286, 1.303, 0.658]]}}, "structure_relaxed_by_dft": {"cubic_cell_side_angstrom": 11.74, "positions_angstrom": {"Nb": [[10.345, 8.892, 0.294], [9.086, 6.815, 3.509], [9.643, 2.152, 7.831], [2.418, 8.511, 2.266], [7.47, 9.939, 4.432], [0.974, 11.075, 10.328]], "O": [[0.219, 10.07, 5.673], [5.089, 8.613, 10.361], [10.224, 4.124, 8.235], [7.311, 7.259, 10.228], [3.841, 6.106, 10.607], [10.625, 4.585, 0.45], [11.539, 0.183, 3.86], [1.616, 7.209, 10.052], [10.963, 1.177, 6.96], [0.247, 4.584, 9.906], [11.075, 11.654, 9.318], [9.939, 10.245, 7.532], [8.089, 5.683, 7.466], [9.9, 7.107, 1.86], [7.779, 5.645, 2.6], [11.543, 5.429, 3.012], [6.011, 10.252, 0.518], [6.35, 10.873, 3.219], [3.023, 3.67, 10.58], [6.205, 7.659, 1.138], [4.968, 2.713, 11.712], [8.622, 4.958, 9.976], [1.535, 0.252, 6.374], [1.471, 5.487, 0.369], [6.63, 5.08, 0.299], [2.674, 5.431, 8.255], [10.181, 2.287, 9.817], [9.192, 0.903, 2.212], [4.173, 1.251, 9.493], [0.035, 1.663, 1.383], [3.464, 7.242, 5.828], [10.456, 9.801, 2.096], [6.798, 9.975, 5.999], [1.708, 1.035, 10.726], [10.574, 3.055, 3.598], [7.771, 8.091, 3.897], [4.478, 5.249, 1.364], [8.903, 0.082, 11.086], [10.042, 9.441, 10.234], [1.862, 5.208, 4.724], [0.728, 7.846, 1.733], [8.474, 8.969, 0.426], [3.408, 8.008, 8.406], [2.543, 9.975, 10.559], [11.357, 4.189, 5.877], [5.627, 6.573, 8.012], [2.521, 0.625, 3.785], [3.787, 3.828, 3.703], [3.016, 7.2, 3.33], [10.643, 6.54, 7.091], [8.843, 3.109, 6.512], [9.301, 5.531, 4.901], [5.411, 6.098, 3.589], [2.671, 2.491, 1.39], [1.347, 2.797, 3.793], [0.099, 10.304, 0.003], [4.718, 1.329, 2.751], [10.969, 7.225, 11.391], [3.307, 10.156, 5.334], [3.182, 8.064, 0.626], [5.882, 4.493, 9.663], [3.72, 10.111, 2.305], [1.235, 9.781, 3.478], [7.499, 9.993, 9.678], [9.284, 10.552, 4.535], [3.98, 0.341, 0.35], [10.496, 8.001, 4.289], [6.644, 0.967, 0.975], [4.417, 5.037, 6.165], [1.207, 10.376, 8.481], [8.617, 2.859, 0.052], [8.509, 0.748, 8.403]], "Ta": [[6.813, 8.953, 11.107], [11.686, 11.135, 7.334], [9.174, 10.805, 9.185], [3.246, 8.237, 10.443], [10.189, 4.029, 10.394], [7.111, 5.802, 9.131], [4.831, 4.555, 11.307], [3.823, 5.701, 4.544], [11.603, 6.106, 1.1], [10.912, 9.757, 3.892], [5.085, 11.266, 1.789], [1.925, 5.354, 10.174]], "W": [[9.701, 5.167, 6.729], [3.889, 6.547, 7.467], [1.914, 11.012, 4.883], [6.161, 6.04, 1.814], [10.858, 1.474, 2.812], [0.398, 4.27, 4.288], [3.194, 2.254, 3.02], [3.5, 1.718, 10.978], [8.323, 1.217, 0.572]]}}, "run_times": ["melt and quench on the learned potential PET-MAD-S 1.6 (with VASP's single points, to correct its pressure), 6 runs (99 atoms): 6,973 to 14,749 s each on 4 vCPUs (AMD EPYC).", "r²SCAN+rVV10 relaxation in VASP, 6 runs (99 atoms): 813 to 7,604 s each on 16 vCPUs (AMD EPYC, Intel Xeon).", "r²SCAN response to a field in VASP, 4 runs (99 atoms): 3,031 to 4,730 s each on 16 vCPUs (AMD EPYC, Intel Xeon).", "r²SCAN+rVV10 force constants in VASP, 4 runs (99 atoms): 703 to 1,380 s each on 16 vCPUs (AMD EPYC, Intel Xeon).", "r²SCAN+rVV10 elastic constants in VASP, 5 runs (99 atoms): 1,314 to 3,713 s each on 16 vCPUs (AMD EPYC, Intel Xeon).", "HSE06 levels in VASP, 4 runs (99 atoms): 272 to 369 s each on 16 vCPUs (AMD EPYC, Intel Xeon).", "r²SCAN optical spectrum in VASP, 4 runs (99 atoms): 906 to 1,223 s each on 16 vCPUs (AMD EPYC).", "r²SCAN+rVV10 elastic constants in VASP, with no result: 2,457 s on 16 vCPUs (AMD EPYC).", "r²SCAN response to a field in VASP (again, by damped steps, as the Born charges had missed their sum rule) (99 atoms): 6,957 s on 16 vCPUs (AMD EPYC)."]}